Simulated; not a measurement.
{"formula": "SnVSe2", "space_group": "P-6m2", "property": "orbital make-up of the electronic states", "method": {"name": "r²SCAN, with Löwdin's projections of the states", "program": "our DFT code", "known_error": "In our tests on 61 crystals, our DFT code and VASP agreed within 0.05 eV on a centre and 1 point on a share nine times in ten, but another choice of orbitals often changes a share by 10 to 60% of itself, and typically moves a centre by 0.1 eV, or by 0.3 for an early metal's d and 0.7 for a metal's p."}, "notes": ["Our DFT code projects the states on free atoms' orbitals, made orthogonal by Löwdin's method, and our own script averages over energy, so counts and shares are approximate.", "A shell's centre is the mean energy of the middle 80% of its filled states, over all its element's atoms, and its marks are the means around their 10% and 90% points. Its count includes its share of the bonds, so a formally empty shell has one too.", "Energies are from the Fermi level, and states are counted down to −17 eV. A shell may have gaps between its marks, so its centre is a mean and needn't be a level. Weight in a distant band can pull a mark far out, and the centre too.", "Densities of states are of both spins, and are converged to about 5%, except beside narrow peaks and in dips. Those at the Fermi level are averaged over about 0.1 eV, so beside a steep edge they take in its tail.", "The rest of the states lies in shells that aren't named, such as most elements' outer s, or in no orbital, as between the atoms. Most metals' empty p shells aren't projected on, so their neighbours' counts and shares take in part of that weight.", "These states are calculated without spin–orbit coupling, which would split Se 4p and Sn 5p.", "The remaining notes are on the crystal's structure and ground state.", "Without a U, r²SCAN can turn an insulating sulfide or selenide with moments into a metal, as r²SCAN did GaV₄S₈ in our tests, though most such metals had no gap in HSE06 either.", "r²SCAN can give a metal moments that are too large, or that the real one lacks, and can choose the wrong order."], "caution": "The crystal's structure or ground state is in some doubt; see the notes after the results.", "values": {"filled_shells": {"Sn 5s": {"electrons_per_atom": 1.7, "centre_eV": -6.57, "lower_mark_eV": -9.1, "upper_mark_eV": -1.8}, "Sn 5p": {"electrons_per_atom": 2.1, "centre_eV": null, "lower_mark_eV": null, "upper_mark_eV": -0.7}, "V 3d": {"electrons_per_atom": 3.9, "centre_eV": -2.11, "lower_mark_eV": -5.6, "upper_mark_eV": -0.4}, "Se 4p": {"electrons_per_atom": 4.5, "centre_eV": -3.59, "lower_mark_eV": -5.8, "upper_mark_eV": -1.7}}, "states_at_the_fermi_level_per_eV_per_atom": 0.35, "mean_states_per_eV_per_atom_in_ranges_from_the_fermi_level": {"−1.5 to 0 eV": 0.48, "−0.3 to 0 eV": 0.44, "0 to 0.3 eV": 0.29, "0 to 1.5 eV": 0.47}, "shares_at_the_fermi_level_percent": {"V 3d": 56, "Sn 5p": 22, "Se 4p": 13, "Sn 5s": 5, "the rest": 4}, "states_at_the_fermi_level_per_eV_per_atom_of_its_element": {"Sn 5s": 0.074, "Sn 5p": 0.3, "V 3d": 0.78, "Se 4p": 0.09}}, "structure": {"cell": {"a": 3.409, "c": 8.969}, "sites": [["Sn", "1a", 0, 0, 0], ["V", "1d", "1/3", "2/3", 0.5], ["Se", "2g", 0, 0, 0.3284]], "relaxed_in": "r²SCAN", "starting_structure": "a calculated one from the Alexandria database"}, "ground_state": {"method": "r²SCAN", "program": "our DFT code", "energy_above_hull_meV_per_atom": 134, "magnetic_order": "antiferromagnetic"}, "notes_on_the_results": {"notes": ["Part of Sn 5p lies far down, among the s bands, which pull its lower mark down to −8.8 eV, and can pull its centre too, which comes out at −3.24 eV, so neither is given as a value.", "Within 1.5 eV of the Fermi level the density of states, per eV and atom and averaged over about 0.1 eV, is highest (0.79) at the upper end of that range. Within 1.5 eV of the Fermi level it is lowest (0.20) at +0.40 eV.", "The remaining notes are on the crystal's structure and ground state.", "In its magnetic order, a distortion strains the crystal by up to 0.9% and shifts atoms by up to 0.03 Å, which is averaged out in the structure that is given."]}, "run_times": {"this_property": ["Our DFT code, r²SCAN single point with density of states (8 atoms, 264 k-points, 1,672-point k-mesh for the density of states, spin-polarised): 92 s on 16 vCPUs (AMD EPYC)."]}}